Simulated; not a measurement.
{"formula": "ZnAl2O4", "space_group": "Fd-3m", "property": "the optical frequencies, with the atoms that move in each", "method": {"name": "lattice dynamics at Γ, starting from the crystal as relaxed in AM05", "program": "VASP 6.6.1", "run_in": "AM05", "as_run": ["VASP calculated the vibrations at Γ from displacements in AM05, for the relaxed crystal."], "in_general": "The harmonic frequencies at the zone centre of the primitive cell are calculated in the ground state's own method and magnetic order, for a metal or an insulator. They leave out the longitudinal shift, anharmonicity and the rest of the zone, so they can't show that a crystal is stable. Against 15 or more crystals' measurements, r²SCAN's and HSE06's highest frequency was typically 2 or 3% off, more if soft. Our DFT code gives the force constants, or VASP the forces on displaced atoms, from which our own scripts take them. The scripts impose the crystal's symmetry and the acoustic sum rule, and find the modes."}, "notes": ["VASP calculated the vibrations at Γ from displacements in AM05, for the relaxed crystal."], "values": {"lowest_optical_vibration_at_Γ_in_cm⁻¹": 187, "highest_vibration_at_Γ_without_the_longitudinal_shift_in_cm⁻¹": 750}, "structure": {"origin_choice": 2, "cell": {"a": 8.099}, "sites": [["Zn", "8a", 0.125, 0.125, 0.125], ["Al", "16d", 0.5, 0.5, 0.5], ["O", "32e", 0.2639, 0.2639, 0.2639]], "relaxed_in": "AM05", "starting_structure": "a measured one from the Crystallography Open Database"}, "notes_on_the_results": {"notes": ["Optical vibrations at Γ in cm⁻¹, each with the element that has the largest share of its kinetic energy: 187 (×3, 94% Zn), 212 (×3, 56% Zn), 247 (×3, 78% Al), 355 (×3, 100% O), 384 (×2, 99% Al), 410 (×2, 100% O), 462 (×3, 78% O), 472 (×3, 61% Al), 491 (×3, 95% O), 531 (×3, 53% O), 585 (×2, 99% O), 636 (×3, 99% O), 641 (×3, 54% O), 651 (99% Al), 742 (99% O), 750 (100% O). In a polar crystal these are the transverse frequencies.", "Each element's frequency in cm⁻¹, if one of its atoms moved in every primitive cell, all in step, with the other atoms held, as a root mean square over sites and directions: Zn 218, Al 444 and O 513. The root mean square of all the frequencies at Γ, with the three acoustic ones as zero, is 462 cm⁻¹."]}, "run_times": {"this_calculation": ["VASP, AM05 forces in one displaced cell for Γ phonons, 4 runs (14 atoms, 4×4×4 k-mesh): 44 to 60 s each on 16 vCPUs, summing to 3.6 min."]}}